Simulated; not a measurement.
{"formula": "Y2Sc2Ge2C", "space_group": "I4/mmm", "property": "plasma frequency and Fermi velocity", "method": {"name": "r²SCAN", "program": "The DFT code and BoltzTraP2 26.3.1", "known_error": "In our tests on 28 metals, its plasma frequencies missed the measured ones by 13% in the median and were mostly too high, most of all in the magnets Fe and FeSn, at 1.7 and 2.6 times the measured."}, "notes": ["BoltzTraP2 interpolated the bands from 2299 irreducible k-points. The sums over the Fermi surface are at 300 K, without spin–orbit coupling. The plasma frequency is Drude's, unscreened. All electrons are taken to have one mean free path λ, which isn't calculated. Correlations that make electrons heavier are left out."], "caution": "Some of these results are doubtful; see the notes after them.", "structure": {"cell": {"a": 4.393, "c": 15.058}, "sites": [["Y", "4e", 0, 0, 0.1654], ["Sc", "4c", 0, 0.5, 0], ["Ge", "4e", 0, 0, 0.3666], ["C", "2a", 0, 0, 0]], "relaxed_in": "r²SCAN", "starting_structure": "a calculated one from the Alexandria database"}, "values": {"plasma_frequency_eV": 1.13, "rms_fermi_velocity_1e5_m_per_s": 4.54, "resistivity_times_mean_free_path_1e-16_ohm_m2": 190, "lowest_plasma_frequency_eV": 0.9, "highest_plasma_frequency_eV": 1.5, "resistivity_times_mean_free_path_along_best_axis_1e-16_ohm_m2": 122, "resistivity_times_mean_free_path_along_worst_axis_1e-16_ohm_m2": 264}, "ground_state": {"method": "r²SCAN", "program": "dft", "energy_above_hull_meV_per_atom": 0, "magnetic_order": "none"}, "notes_on_the_results": {"notes": ["The plasma frequency is 0.90 eV in the ab plane and 1.50 along c, with a root mean square of 1.13. On their own k-mesh, these sums have 0.050 states per eV and atom at the Fermi level.", "The resistivity times λ is 264 × 10⁻¹⁶ Ω m² in the ab plane and 122 along c, with a harmonic mean of 190.", "In this method it has few carriers, whose number rests on a slight overlap of the bands, so these figures are only rough."]}, "run_times": {"this_property": ["r²SCAN single point with band energies, 2 runs (7 atoms, 400 k-points): 17 s (bands at 60 k-points) and 22 s (bands at 161 k-points) on 4 vCPUs (AMD EPYC).", "r²SCAN single point with band energies, 7 runs (7 atoms, 400 k-points): from 9 s (bands at 335 k-points) to 36 s (bands at 2,299 k-points) on 16 vCPUs (AMD EPYC), summing to 1.7 min.", "BoltzTraP2, band interpolation and Boltzmann transport, 5 runs (7 atoms, 6 bands): from 4 s (60 irreducible k-points) to 60 s (2,299 irreducible k-points) on 4 vCPUs (AMD EPYC), summing to 83 s.", "Together these used 35 vCPU-minutes."]}}